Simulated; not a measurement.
{"material": "amorphous Ge₅₀As₁₇Se₃₃", "family": "selector and phase-change alloys", "design": {"base": "Ge", "second": "Se", "second_percent": 33, "third": "As", "third_percent": 17, "fourth": null, "fourth_percent": 0}, "nominal_atomic_percent": {"As": 17.0, "Ge": 50.0, "Se": 33.0}, "method": "One cell of this glass, which learned potentials quenched from the melt and DFT then relaxed. One cell's values scatter about the glass's. The melts were cooled under a load, which was chosen to bring six trial glasses near their measured densities. So fast a quench leaves more disorder than a real glass has, and the composition may really crystallise or unmix. VASP then calculated the cells in r²SCAN+rVV10 at one k-point, without spin. A cell counts as relaxed if no force is over 0.15 eV/Å. A learned potential proposes how the ions follow a strain or a field, and directions in which it slides are pinned. That can leave one cell's modulus a fifth too high. The moduli are Voigt's averages, an upper bound. Neighbours are counted within 0.4 Å of the sum of their covalent radii but not across four-membered rings, and their means are over the atoms. The mean bond length averages each kind of bond's median. The formation energy is from the elements' crystals and molecules, whose runs had their own cutoff and k-meshes, with no correction. The electrons' responses are plain r²SCAN's. The spectrum is of independent electrons on a finer mesh, with the empty bands raised by HSE06's shift. Tauc's line is fitted where α is 100,000 to 400,000 per cm. The index is at 1550 nm, from that spectrum alone. The index leaves out the defects' absorption, below the Tauc gap or under 0.25 eV in r²SCAN. A nearly gapless cell's index can be a fifth from the others'.", "check_against_measurements": {"summary": "Against measurements on chalcogenide films and glasses, this method's mean error, and its root-mean-square error in a change, were: density 3% low and 4% (32 cases, and 1 with no value); Young's modulus 14% low and 20% (32 cases); index 7% high and 11% (18 cases); dielectric constant κ 4% high and 24% (8 cases, and 2 with no value); Tauc gap 22% low and 29% (27 cases). Over amorphous materials of all sorts, they were 1% high and 2% for 50 bond lengths, and 1% high and 13% for 53 coordination numbers. Between like materials the Tauc gap did no better than predicting no change. There were too few cases to judge dielectric constant κ. No formation energy or thermal conductivity was compared.", "properties": {"density": {"bar": "met", "least_change_taken_as_resolved": "10%"}, "Young's modulus": {"bar": "missed, with an error in a change of 20%, against a bar of 13% and 44% for predicting no change", "least_change_taken_as_resolved": "22%"}, "refractive index": {"bar": "missed, with an error in a change of 11%, against a bar of 3.5% and 22% for predicting no change", "least_change_taken_as_resolved": "13%"}, "mean bond length": {"bar": "missed, with an error in a change of 2.7% among films, against a bar of 2% and 22% for predicting no change", "least_change_taken_as_resolved": "4%"}, "mean coordination number": {"bar": "missed, with an error in a change of 13% (15% among films), against a bar of 10% and 69% for predicting no change", "least_change_taken_as_resolved": "17%"}}, "failed": {"Tauc gap, between like materials": "an error in a change of 29%, against a bar of 9% and 24% for predicting no change"}}, "atoms_in_the_cell": {"As": 16, "Ge": 48, "Se": 32}, "density_g_per_cm3": 4.954, "youngs_modulus_gpa": 40.056, "mean_coordination": 3.146, "mean_bond_length_angstrom": 2.478, "formation_energy_ev_per_atom": -0.023, "bulk_modulus_gpa": 29.861, "shear_modulus_gpa": 15.69, "failures": [], "structure_from_the_learned_potential": {"cubic_cell_side_angstrom": 13.471, "positions_angstrom": {"As": [[1.671, 5.0, 6.43], [7.516, 9.537, 9.589], [10.883, 7.788, 11.059], [10.195, 5.78, 0.932], [7.511, 1.847, 8.167], [9.926, 7.892, 3.39], [5.479, 12.048, 7.48], [6.577, 3.022, 11.486], [0.888, 11.398, 0.651], [7.819, 9.216, 13.451], [7.002, 4.943, 9.986], [5.048, 10.364, 5.793], [12.879, 3.348, 1.128], [12.179, 9.794, 10.726], [10.823, 11.462, 11.878], [8.042, 9.317, 3.807]], "Ge": [[4.011, 12.188, 4.292], [11.755, 4.576, 12.827], [6.412, 12.942, 1.65], [7.708, 4.416, 4.039], [13.165, 6.194, 5.52], [13.171, 2.69, 7.426], [2.701, 9.665, 6.191], [5.326, 12.814, 10.828], [8.608, 13.276, 9.094], [9.202, 6.134, 4.974], [3.403, 11.339, 0.384], [5.113, 10.456, 9.825], [3.826, 7.162, 1.024], [11.832, 1.448, 11.32], [7.81, 11.257, 7.865], [10.965, 13.41, 1.978], [8.525, 10.614, 11.551], [5.728, 4.467, 5.616], [2.401, 9.803, 10.526], [8.907, 10.836, 1.783], [1.049, 9.19, 8.049], [6.353, 0.632, 6.345], [3.506, 5.56, 4.813], [1.861, 6.799, 8.175], [4.786, 1.338, 2.731], [6.776, 5.083, 1.894], [10.885, 13.051, 10.021], [9.153, 6.669, 8.575], [0.614, 9.658, 12.329], [1.612, 7.826, 2.528], [12.598, 0.993, 0.189], [5.351, 4.648, 8.165], [8.766, 2.178, 3.824], [0.481, 10.036, 2.76], [4.884, 3.572, 1.637], [10.026, 8.057, 13.382], [1.364, 1.991, 0.467], [0.88, 13.382, 8.934], [4.497, 3.609, 12.689], [5.575, 1.651, 9.741], [12.826, 6.384, 11.553], [9.094, 10.154, 5.938], [12.752, 8.535, 6.337], [11.899, 9.42, 4.139], [5.666, 6.977, 10.865], [11.119, 4.876, 5.828], [12.727, 13.068, 5.817], [10.916, 2.526, 4.951]], "Se": [[11.191, 9.778, 1.121], [7.852, 0.04, 4.598], [3.865, 5.869, 12.208], [12.52, 1.265, 3.69], [10.754, 11.486, 4.764], [4.33, 6.863, 8.515], [4.845, 10.91, 2.307], [11.046, 1.216, 6.955], [7.776, 13.02, 11.442], [12.453, 12.044, 8.456], [3.291, 7.992, 4.44], [8.156, 5.002, 13.422], [2.336, 12.375, 10.52], [4.632, 13.364, 13.148], [10.664, 4.691, 8.106], [3.809, 2.893, 8.697], [2.534, 2.489, 11.956], [6.002, 7.267, 2.236], [4.711, 2.114, 5.193], [4.282, 9.644, 12.365], [10.559, 8.763, 7.423], [1.524, 0.892, 6.871], [10.402, 3.309, 11.292], [3.018, 4.881, 2.418], [13.226, 6.372, 3.158], [2.403, 0.925, 2.392], [0.221, 2.041, 9.847], [7.593, 6.848, 6.583], [1.62, 11.271, 4.618], [0.647, 7.453, 13.265], [9.247, 1.712, 1.571], [0.744, 5.444, 9.834]]}}, "structure_relaxed_by_dft": {"cubic_cell_side_angstrom": 13.421, "positions_angstrom": {"As": [[1.63, 5.035, 6.693], [7.524, 9.532, 9.554], [10.83, 7.78, 11.099], [10.133, 5.754, 1.037], [7.56, 1.836, 7.987], [9.78, 7.746, 3.42], [5.487, 12.113, 7.415], [6.776, 2.956, 11.342], [1.109, 11.36, 0.735], [7.688, 9.057, 13.339], [7.107, 4.936, 9.917], [4.986, 10.324, 5.863], [12.718, 3.112, 1.108], [12.119, 9.824, 10.838], [10.731, 11.528, 11.941], [7.879, 9.128, 3.867]], "Ge": [[4.079, 12.121, 4.278], [11.657, 4.555, 12.859], [6.704, 12.958, 1.813], [7.576, 4.384, 4.119], [13.118, 6.168, 5.651], [13.192, 2.621, 7.276], [2.598, 9.781, 6.265], [5.339, 12.792, 10.725], [8.625, 13.243, 8.998], [9.159, 6.038, 5.036], [3.636, 11.261, 0.368], [5.12, 10.385, 9.805], [3.581, 7.054, 0.846], [11.776, 1.48, 11.306], [7.791, 11.249, 7.799], [10.923, 13.384, 1.716], [8.489, 10.594, 11.536], [5.566, 4.57, 5.61], [2.286, 9.719, 10.44], [8.505, 10.639, 1.802], [0.91, 9.262, 8.055], [6.317, 0.665, 6.179], [3.257, 5.458, 4.799], [1.878, 6.888, 8.281], [4.754, 1.346, 2.726], [6.663, 5.141, 1.971], [10.826, 13.049, 9.999], [9.173, 6.426, 8.655], [0.64, 9.652, 12.385], [1.792, 7.715, 2.761], [12.782, 0.794, 0.071], [5.397, 4.673, 8.125], [8.698, 2.179, 3.681], [0.65, 9.909, 2.773], [4.945, 3.502, 1.461], [9.982, 8.05, 13.418], [1.675, 2.818, 0.752], [0.83, 13.288, 8.851], [4.641, 3.505, 12.448], [5.63, 1.654, 9.601], [12.762, 6.376, 11.647], [9.06, 10.075, 5.907], [12.674, 8.577, 6.212], [11.82, 9.331, 3.905], [5.8, 6.966, 10.779], [11.103, 4.777, 5.808], [12.602, 12.905, 5.732], [10.863, 2.431, 4.84]], "Se": [[10.889, 9.949, 1.231], [7.785, 13.375, 4.382], [4.031, 5.749, 11.922], [12.456, 1.134, 3.578], [10.66, 11.374, 4.631], [4.411, 6.936, 8.452], [5.1, 10.878, 2.312], [10.97, 1.108, 6.85], [7.756, 12.992, 11.372], [12.316, 11.953, 8.417], [3.253, 7.982, 4.712], [8.033, 5.206, 13.42], [2.178, 12.284, 10.512], [4.65, 13.306, 13.02], [10.544, 4.408, 8.065], [3.819, 2.969, 8.777], [2.515, 2.494, 11.979], [5.637, 7.203, 2.327], [4.645, 2.194, 5.208], [4.314, 9.567, 12.193], [10.525, 8.759, 7.394], [1.546, 0.778, 6.779], [10.331, 3.368, 11.271], [2.892, 4.691, 1.886], [13.33, 6.224, 3.279], [2.354, 1.093, 2.355], [0.245, 2.031, 9.73], [7.612, 6.818, 6.676], [1.62, 11.314, 4.553], [0.479, 7.488, 0.011], [9.296, 1.852, 1.427], [0.68, 5.519, 9.881]]}}, "run_times": ["melt and quench on a learned NEP in LAMMPS, and an anneal on PET-MAD-S 1.6, 6 runs (96 to 104 atoms): 874 to 980 s each on 4 vCPUs (Intel Xeon).", "r²SCAN+rVV10 relaxation in VASP, 6 runs (96 to 104 atoms): 608 to 1,171 s each on 16 vCPUs (AMD EPYC, Intel Xeon).", "r²SCAN response to a field in VASP, with no result: 4,057 s on 16 vCPUs (Intel Xeon).", "r²SCAN+rVV10 elastic constants in VASP, 6 runs (96 to 104 atoms): 603 to 1,651 s each on 16 vCPUs (AMD EPYC, Intel Xeon).", "HSE06 levels in VASP, 4 runs (96 to 104 atoms): 118 to 535 s each on 16 vCPUs (AMD EPYC).", "r²SCAN optical spectrum in VASP, 4 runs (96 to 104 atoms): 440 to 667 s each on 16 vCPUs (AMD EPYC, Intel Xeon).", "r²SCAN response to a field in VASP, 3 runs (96 to 104 atoms): 2,500 to 4,556 s each on 16 vCPUs (AMD EPYC, Intel Xeon).", "r²SCAN+rVV10 force constants in VASP, with no result: 471 s on 16 vCPUs (AMD EPYC).", "r²SCAN+rVV10 force constants in VASP, 2 runs (96 to 104 atoms): 473 to 608 s each on 16 vCPUs (AMD EPYC)."]}